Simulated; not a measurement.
{"formula": "Pu2SiO5", "space_group": "C2/c", "property": "electric field gradients and quadrupole couplings", "method": {"name": "r²SCAN+U (U = 1 eV on Pu)", "program": "dft", "known_error": "In our tests on 74 crystals, none a known magnet or with a U, 83 quadrupole couplings lay typically 10% from the measured ones, but small ones can be far off, and in four salts with nearly degenerate d orbitals Fe's Mössbauer splittings were mostly 1.6 to 3 times too large."}, "notes": ["The gradients are for atoms at rest. Vzz is the tensor's principal value of largest size. A coupling is the size of eQVzz/h, for the isotope's tabulated quadrupole moment Q (Stone, IAEA, INDC(NDS)-0833, 2021). A site's number counts its element's sites in the structure's order.", "Spin–orbit coupling is left out, which can move the gradients at and beside Pu. In our tests it moved some heavy elements' by next to nothing, and Bi's in Bi₂Se₃ by over half.", "The gradients are those of the magnetic state, whose order, uneven filling of the orbitals or slight distortion can give a site a gradient or an asymmetry that the structure's symmetry forbids. Where it makes a site's atoms differ, the largest is given. An NQR line leaves out the hyperfine field of that order, which would split it.", "The remaining notes are on the crystal's structure and ground state.", "With spin–orbit coupling a gap in r²SCAN+U is usually too narrow, so it needn't be nearer the real one than the gap without.", "r²SCAN+U can choose the wrong magnetic order, or give one to a crystal that really has none."], "caution": "Some of these results are doubtful; see the notes after them.", "values": {"sites": {"Pu1": {"Vzz_1e21_V_per_m2": null}, "Pu2": {"Vzz_1e21_V_per_m2": null}, "Si": {"Vzz_1e21_V_per_m2": 0.88, "asymmetry": 0.59}, "O1": {"Vzz_1e21_V_per_m2": 1.19, "asymmetry": 0.81, "Vzz_axis": "towards a neighbouring Pu", "isotope": "17O", "quadrupole_coupling_size_MHz": 0.735, "highest_NQR_line_MHz": 0.201}, "O2": {"Vzz_1e21_V_per_m2": 4.1, "asymmetry": 0.28, "Vzz_axis": "towards a neighbouring Si", "isotope": "17O", "quadrupole_coupling_size_MHz": 2.54, "highest_NQR_line_MHz": 0.751}, "O3": {"Vzz_1e21_V_per_m2": 3.95, "asymmetry": 0.39, "Vzz_axis": "towards a neighbouring Si", "isotope": "17O", "quadrupole_coupling_size_MHz": 2.44, "highest_NQR_line_MHz": 0.713}, "O4": {"Vzz_1e21_V_per_m2": 3.89, "asymmetry": 0.27, "Vzz_axis": "towards a neighbouring Si", "isotope": "17O", "quadrupole_coupling_size_MHz": 2.41, "highest_NQR_line_MHz": 0.712}, "O5": {"Vzz_1e21_V_per_m2": 4.28, "asymmetry": 0.29, "Vzz_axis": "towards a neighbouring Si", "isotope": "17O", "quadrupole_coupling_size_MHz": 2.65, "highest_NQR_line_MHz": 0.781}}}, "structure": {"cell": {"a": 14.708, "b": 7.058, "c": 10.894, "beta": 121.87}, "sites": [["Pu", "8f", 0.0372, 0.2486, 0.4729], ["Pu", "8f", 0.1496, 0.0988, 0.8423], ["Si", "8f", 0.1803, 0.4171, 0.3047], ["O", "8f", 0.0123, 0.082, 0.8888], ["O", "8f", 0.0989, 0.4863, 0.1379], ["O", "8f", 0.1223, 0.2309, 0.3245], ["O", "8f", 0.1936, 0.4199, 0.9193], ["O", "8f", 0.2029, 0.1365, 0.6673]], "relaxed_in": "r²SCAN+U (U = 1 eV on Pu)", "starting_structure": "a guess, made by putting other elements into another crystal's structure, and relaxing or resizing it with learned potentials"}, "ground_state": {"method": "r²SCAN+U", "program": "dft", "energy_above_hull_meV_per_atom": 0, "magnetic_order": "antiferromagnetic"}, "notes_on_the_results": {"notes": ["In 10²¹ V/m², Vzz comes out as +23.2 (asymmetry 0.39) at Pu1 and +22.5 (asymmetry 0.60) at Pu2. That isn't given as a value, since the f shell may be partly filled, and this calculation can't be relied on for which of its orbitals are filled.", "By Löwdin's projections, O2's p orbital along the axis of Vzz holds 1.61 electrons, and the two across it 1.72 each on average; O3's p orbital along the axis of Vzz holds 1.61 electrons, and the two across it 1.72 each on average; O5's p orbital along the axis of Vzz holds 1.61 electrons, and the two across it 1.73 each on average. These counts move charge from anions to cations, so they compare only between sites with like neighbours, and to about 0.03 electron. In our tests an imbalance of under 0.2 electron followed the gradient poorly.", "Where the asymmetry is near 1, Vzz's sign and axis say little.", "The remaining notes are on the crystal's structure and ground state.", "The ground state's moments on plutonium are the spins alone, without the orbital moments that spin–orbit coupling brings. The real moments on plutonium, and their order, may be quite different, or they may vanish.", "The electrons with a U may settle in several states, and this is the lowest that a search found in this cell.", "The ground state's band edges weren't searched for again with spin–orbit coupling, so its gap with that may be too wide."]}, "run_times": {"this_property": ["r²SCAN+U single point with electric field gradients (32 atoms, 100 k-points, spin-polarised): 2.8 min on 16 vCPUs (AMD EPYC).", "r²SCAN+U single point (32 atoms, 100 k-points, spin-polarised): 5.1 min on 16 vCPUs (Intel Xeon).", "Together these used 2.1 vCPU-hours."]}}